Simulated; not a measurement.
{"formula": "Au2NiAl", "space_group": "P4mm", "property": "orbital make-up of the electronic states", "method": {"name": "r²SCAN, with Löwdin's projections of the states", "program": "our DFT code", "known_error": "In our tests on 61 crystals, our DFT code and VASP agreed within 0.05 eV on a centre and 1 point on a share nine times in ten, but another choice of orbitals often changes a share by 10 to 60% of itself, and typically moves a centre by 0.1 eV, or by 0.3 for an early metal's d and 0.7 for a metal's p."}, "notes": ["Our DFT code projects the states on free atoms' orbitals, made orthogonal by Löwdin's method, and our own script averages over energy, so counts and shares are approximate.", "A shell's centre is the mean energy of the middle 80% of its filled states, over all its element's atoms, and its marks are the means around their 10% and 90% points. Its count includes its share of the bonds, so a formally empty shell has one too.", "Energies are from the Fermi level, and states are counted down to −12 eV, or −17 for Al 3p. A shell may have gaps between its marks, so its centre is a mean and needn't be a level. Weight in a distant band can pull a mark far out, and the centre too.", "Densities of states are of both spins, and are converged to about 5%, except beside narrow peaks and in dips. Those at the Fermi level are averaged over about 0.1 eV, so beside a steep edge they take in its tail.", "The rest of the states lies in shells that aren't named, such as most elements' outer s, or in no orbital, as between the atoms. Most metals' empty p shells aren't projected on, so their neighbours' counts and shares take in part of that weight.", "These states are calculated without spin–orbit coupling, which would split Au 5d."], "values": {"filled_shells": {"Au 5d": {"electrons_per_atom": 9.7, "centre_eV": -4.9, "lower_mark_eV": -6.8, "upper_mark_eV": -2.6}, "Ni 3d": {"electrons_per_atom": 9.0, "centre_eV": -1.73, "lower_mark_eV": -3.6, "upper_mark_eV": -0.8}, "Al 3p": {"electrons_per_atom": 2.5, "centre_eV": -4.75, "lower_mark_eV": -8.5, "upper_mark_eV": -1.1}}, "states_at_the_fermi_level_per_eV_per_atom": 0.34, "mean_states_per_eV_per_atom_in_ranges_from_the_fermi_level": {"−1.5 to 0 eV": 0.93, "−0.3 to 0 eV": 0.39, "0 to 0.3 eV": 0.32, "0 to 1.5 eV": 0.28}, "shares_at_the_fermi_level_percent": {"Ni 3d": 37, "Al 3p": 18, "Au 5d": 12, "the rest": 33}, "states_at_the_fermi_level_per_eV_per_atom_of_its_element": {"Au 5d": 0.08, "Ni 3d": 0.51, "Al 3p": 0.24}}, "structure": {"cell": {"a": 2.993, "c": 6.568}, "sites": [["Au", "1a", 0, 0, 0], ["Au", "1b", 0.5, 0.5, 0.3124], ["Ni", "1a", 0, 0, 0.5641], ["Al", "1b", 0.5, 0.5, 0.7453]], "relaxed_in": "r²SCAN", "starting_structure": "a calculated one from the Alexandria database"}, "ground_state": {"method": "r²SCAN", "program": "our DFT code", "energy_above_hull_meV_per_atom": 62, "magnetic_order": "none"}, "notes_on_the_results": {"notes": ["Within 1.5 eV of the Fermi level the density of states, per eV and atom and averaged over about 0.1 eV, is highest (2.21) at −1.20 eV. It stays above half of that from −1.43 to −1.02 eV. Within 1.5 eV of the Fermi level it is lowest (0.22) at the upper end of that range."]}, "run_times": {"this_property": ["Our DFT code, r²SCAN single point with density of states (4 atoms, 864 k-points, 4,840-point k-mesh for the density of states): 37 s on 4 vCPUs (AMD EPYC)."]}}